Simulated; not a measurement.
{"formula": "CuRhGeS4", "space_group": "Imma", "property": "electronic permittivity and Born charges", "method": {"name": "HSE06 perturbation theory, with the ions held, on the structure from r²SCAN", "program": "dft", "known_error": "In our tests of HSE06 on 19 crystals without moments, the electronic permittivity was typically 2% from the measured one, and at worst 35% too low."}, "notes": ["The indices and the reflectance, at normal incidence, hold well below the gap and above the vibrations, and the polarisability is by Clausius and Mossotti's relation. A single permittivity is a mean over directions, and the single index and the reflectance follow from the mean electronic permittivity. The principal indices are listed lowest first, and the birefringence is their spread.", "Tensors have x along a and y in the plane of a and b, and a Born tensor is that of the atom at its site's listed position, with a row for each direction of the field. An element's sites are numbered in the structure's order.", "The structure's stability wasn't tested in HSE06.", "The remaining notes are on the crystal's structure and ground state.", "r²SCAN puts Cu's and Ag's filled d levels too high, so such a compound's gap is typically 0.6 to 1.1 eV too narrow, and can close."], "caution": "Some of these results are doubtful; see the notes after them.", "structure": {"cell": {"a": 6.99, "b": 7.059, "c": 9.795}, "sites": [["Cu", "4e", 0, 0.25, 0.6199], ["Rh", "4a", 0, 0, 0], ["Ge", "4c", 0.25, 0.25, 0.25], ["S", "8h", 0, 0.0109, 0.2413], ["S", "8i", 0.2271, 0.25, 0.0079]], "relaxed_in": "r²SCAN", "starting_structure": "a calculated one from the Alexandria database"}, "values": {"electronic_permittivity": 9.9, "refractive_index": 3.15, "principal_refractive_indices": [3.094, 3.132, 3.213], "birefringence": 0.119, "reflectance_below_the_gap": 0.268, "electronic_polarisability_Å3_per_formula_unit": 21.6, "electronic_permittivity_tensor": [[9.57, 0, 0], [0, 10.3, 0], [0, 0, 9.81]], "born_charges_e": [{"site": "Cu", "mean": 0.39, "tensor": [[0.5, 0, 0], [0, 0.27, 0], [0, 0, 0.4]]}, {"site": "Rh", "mean": 0.19, "tensor": [[-0.1, 0, 0], [0, 1.15, 0.02], [0, -0.05, -0.48]]}, {"site": "Ge", "mean": 3.94, "tensor": [[4.89, 0, 1.55], [0, 3.4, 0], [1.68, 0, 3.52]]}, {"site": "S1", "mean": -1.43, "tensor": [[-1.78, 0, 0], [0, -1.2, -0.14], [0, 0.06, -1.31]]}, {"site": "S2", "mean": -0.83, "tensor": [[-0.86, 0, -0.22], [0, -1.21, 0], [-0.43, 0, -0.41]]}]}, "ground_state": {"method": "r²SCAN", "program": "dft", "energy_above_hull_meV_per_atom": 0, "magnetic_order": "none"}, "notes_on_the_results": {"notes": ["Those differ slightly, which adds to the error of any difference between the runs, and can by itself fail a check.", "The field's first k-mesh was too coarse, so HSE06's response is from a finer one.", "Where the gap without exact exchange is narrow or closed, as it is here, HSE06's electronic permittivity can be far off."]}, "run_times": {"this_property": ["HSE06 single point (14 atoms, 45 k-points): 19 s on 16 vCPUs (AMD EPYC).", "HSE06 DFPT permittivity and Born charges with their ground state (14 atoms, 45 k-points): 20 min on 32 vCPUs (AMD EPYC).", "r²SCAN DFPT permittivity and Born charges with their ground state (14 atoms, 45 k-points): 2.4 min on 16 vCPUs (AMD EPYC).", "r²SCAN DFPT permittivity and Born charges with their ground state (14 atoms, 180 k-points, further k-points of its own for the field's response): 80 s on 16 vCPUs (AMD EPYC).", "HSE06 DFPT permittivity and Born charges with their ground state (14 atoms, 5×5×5 k-mesh, further k-points of its own for the field's response): 3.7 min on 32 vCPUs (AMD EPYC).", "Together these used 14 vCPU-hours."]}}